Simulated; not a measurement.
{"formula": "CsKZnSn", "space_group": "P2_1/m", "property": "refractive index and optical absorption", "method": {"name": "r²SCAN by independent particles, moved to HSE06's gap, without excitons, local fields, phonons or spin–orbit coupling", "program": "dft", "known_error": "In our tests on 54 crystals with direct gaps over 1.2 eV, it missed the refractive index measured below the gap by 3% on average, while Abbe numbers were about a quarter too high, and absorption near the edge was often only half the measured."}, "notes": ["Coordinates of k are in the reciprocal axes of the conventional cell."], "caution": "The crystal's structure or ground state is in some doubt; see the notes after the results.", "values": {"refractive_index_at_long_wavelengths": 3.04, "electronic_permittivity": 9.26, "refractive_index_at_589_nm": 4.07, "refractive_index_at_589_nm_by_polarisation": {"at 18° from a": 3.46, "along b": 4.21, "at 39° from c": 4.57}, "birefringence_at_long_wavelengths": 0.626, "birefringence_at_589_nm": 1.111, "abbe_number": null, "onset_of_direct_absorption_at_1_per_μm_eV": 1.32, "onset_above_band_gap_eV": 0.9, "onset_of_direct_absorption_at_10_per_μm_eV": 1.75, "direct_absorption_at_589_nm_per_μm": 33, "efficiency_of_an_ideal_solar_cell_0.5_μm_thick_by_direct_absorption_percent": 7.1}, "structure": {"cell": {"a": 6.553, "b": 6.469, "c": 7.899, "beta": 110.63}, "sites": [["Cs", "2e", 0.431, 0.25, 0.8286], ["K", "2e", 0.7795, 0.25, 0.5114], ["Zn", "2a", 0, 0, 0], ["Sn", "2e", 0.1754, 0.25, 0.2654]], "relaxed_in": "r²SCAN", "starting_structure": "a calculated one from the Open Quantum Materials Database"}, "ground_state": {"method": "r²SCAN", "program": "dft", "energy_above_hull_meV_per_atom": 0, "magnetic_order": "none"}, "notes_on_the_results": {"notes": ["Every transition is moved up by 0.20 eV, which makes the least direct gap 0.51 eV, as in HSE06. The band gap in HSE06 is 0.42 eV, and without phonons nothing is absorbed between the two.", "The transition across r²SCAN's least direct gap, at the zone-boundary point k = (0, 0, 0.5), is weak: its Kane energy 2|p|²/m is 0.06 eV, as a mean over polarisations. The first transition at that point whose mean Kane energy is 1 eV or more lies 1.05 eV higher.", "Direct absorption that is under 1 per μm, but can still matter in a thick piece, begins at the least direct gap of 0.51 eV.", "Some polarisation reaches 1 per μm at 0.68 eV, and at 1.49 eV all of them do, a spread of 0.81 eV. The first polarisation lies at 18° from c and the last perpendicular to the bc plane, 74° apart. In between, the strongest absorption falls back to 1.0 per μm, at 1.24 eV.", "Up to 8 eV, the mean ε₂, smoothed by 0.1 eV, has a peak of 14 at 2.6 eV.", "Light of 589 nm lies above the direct gap, so the index there is the real part of a complex one, which we haven't tested and which can change fast with the wavelength. The mean index doesn't rise from 656 nm to 486, where it is 4.09 and 3.40, so it has no Abbe number.", "Sunlight (AM1.5G) offers 66.8 mA/cm² above the band gap of 0.42 eV, of which a film 500 nm thick on a mirror, with no reflection at its front, absorbs 47.2 by direct transitions. With only the radiative loss of a perfect absorber with that gap, a film's efficiency would be 7.1%.", "The onsets share the error of HSE06's gap. In our tests on 27 semiconductors to which it gave under 1 eV, HSE06 missed the measured gap by 0.2 eV on average.", "The remaining notes are on the crystal's structure and ground state.", "In r²SCAN, a gap as narrow as this crystal's is often half the real one, or less."]}, "run_times": {"this_property": ["HSE06 single point with band energies, 2 runs (8 atoms, 64 k-points): 21 s (bands at 2 k-points) and 23 s (bands at 5 k-points) on 32 vCPUs (Intel Xeon).", "r²SCAN single point with independent-particle optics (8 atoms, 120 k-points, 60-point k-mesh for the optics, 97 bands, k·p interpolation between the k-points): 1.7 min on 4 vCPUs (Intel Xeon).", "r²SCAN single point with independent-particle optics (8 atoms, 120 k-points, 1 k-point for the optics, 12 empty bands): 33 s on 4 vCPUs (Intel Xeon).", "Together these used 32 vCPU-minutes."]}}